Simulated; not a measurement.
{"title": "On amorphous HfF₄, one Hf atom takes 1 NMe₂ in exchange for the surface's halide", "sort": "ligand exchange", "process": "A model of a step in thermal atomic layer etching. Materials and reagents are varied systematically, so this pair needn't be a known or workable etch.", "surface": "amorphous HfF₄. The reacting atom is one of the top Hf atoms, chosen for its low coordination. It starts with 6 F as neighbours, of which 2 F are terminal.", "notation": "Each energy is that of its equation's right side less the left, so it's negative where energy is released. What isn't in square brackets is a gas. NMe₂ is dimethylamide.", "series": [{"series": "On fluorides and fluorinated surfaces, a metal atom takes 1 NMe₂ in exchange for the surface's halide", "what_changes": "the surface", "here": "amorphous HfF₄"}, {"series": "On surfaces of HfF₄, a metal atom takes 1 NMe₂ in exchange for the surface's halide", "what_changes": "the face or the site", "here": "amorphous HfF₄"}, {"series": "On amorphous HfF₄, one Hf atom takes 1 of an anionic ligand in exchange for the surface's halide", "what_changes": "the ligand", "here": "NMe₂"}, {"series": "On amorphous HfF₄, one Hf atom takes one NMe₂ after another", "what_changes": "their number", "here": 1}], "method": {"slab": "The slab is the lowest of 16 melts that were quenched within about 25 ps by the learned potential PET-MAD with D3(BJ). Both its sides were relaxed in r²SCAN+rVV10 before its lowest atoms were held. For this record DFT relaxed all but the 41 held atoms of the slab's 105 (Hf₂₁F₈₄), in a periodic cell of 11.80 by 11.80 Å at 90° (1.39 nm²) that is 30 Å high.", "dft": "Plane-wave PAW DFT in our DFT code, with a cutoff of 570 eV (around which the plane waves fade out), the Γ point alone, Gaussian smearing of 0.02 eV and a dipole correction. Each gas is one molecule in a box, at the same cutoff. Structures were converged on r²SCAN+rVV10's own forces, to 0.03 eV/Å unless a doubt says otherwise, by our optimiser, in which a learned potential only chooses the next point. Each energy is then a single point with a search for lower electronic states, magnetic ones included. The values in HSE06-D3(BJ), rev-vdW-DF2, RPBE and ωB97M-V are such single points on r²SCAN+rVV10's structures, and not those methods' own minima or saddles. RPBE has no dispersion term, so can put a state that dispersion binds, as it does a large adsorbed molecule, far too high.", "search": "Each changed surface was searched with the potential PET-MAD-S 1.6, learned from r²SCAN without spin, with D3(BJ) added, in 144 to 480 relaxations from random starts, short hot dynamics, ligands placed anew and hops of anions. Only forms in which every ligand is whole and bonded to the reacting atom, and no other metal atom has moved by over 1.6 Å, were counted. Those counts include a deeper search, from new starts and with more moves of anions, for the surface without its Hf atom and 4 F. Molecules' shapes and spins were searched with the learned potential OrbMol-v2. DFT relaxed the lowest one or few of each, and its own lowest is given. A lower form may exist."}, "known_errors": ["This sort missed our check against the temperatures at which chlorosilanes and TiCl₄ begin to etch fluoride powders, which tests only an order. Over 17 cases, the energy of an atom's whole removal from one flat face in r²SCAN+rVV10 put 28 of 38 like pairs (74%) in the measured order, where the mark was 75% and chance gives 50%. Those cases rest on seven slabs, and no other ligand or sort of surface was tested.", "A search with twice the effort and another seed led DFT to a form of one of the changed surfaces over 0.1 eV lower in 11 of 46 repeated cases (by up to 1.33 eV). Those repeats were made without any deeper search. On halides, slabs with 1.5 to 2.1 times the atoms changed 12 cases' energies by 0.076 eV on average (2.1% of their mean size), and by at most 0.22. VASP, on the same structures and where it found the same total moments, changed 26 cases' energies by 0.035 eV on average (1.3% of their mean size), and by at most 0.18. A finer k-mesh changed 24 cases' energies by 0.007 eV on average (0.2% of their mean size), and by at most 0.08.", "With two or more ligands on the atom, one search alone can miss a far lower form. ", "Molecules and crystals passed our check of the changes between like cases, against measured or tabulated enthalpies, which include the vibrations that these energies lack. r²SCAN+rVV10's mean errors, with their shares of the enthalpies' mean size, were 0.17 eV (5%) for 19 sublimations of halides, 0.10 eV (9%) for 13 gaseous dimers and adducts, 0.31 eV (33%) for 9 gas reactions that each exchange two to four F for Cl (half of it from InF₃ alone) and 0.33 eV (35%) for 4 reactions that form gaseous acetylacetonates. In the first two groups its values mostly lie above the enthalpies. On r²SCAN+rVV10's structures the four shares were 4, 8, 50 and 52% in HSE06-D3(BJ); 11, 10, 39 and 46% in rev-vdW-DF2; 43, 42, 41 and 53% in RPBE; 4, 5, 35 and 24% in ωB97M-V.", "Energies are electronic ones, extrapolated to no smearing, with no zero-point, thermal or entropy terms and no spin–orbit coupling. They hold for this slab and coverage, and the slab's size wasn't varied for this case.", "These are differences between minima. No barrier was calculated, nor any decomposition of the ligands, and each gas is the one written molecule, though some would condense or form larger ones."], "doubts": ["An amorphous surface has many unlike sites, and this is one site of one small model."], "values": [{"quantity": "energy to take up the last ligand from its acid", "definition": "[the starting surface] + HNMe₂ → [the surface with 1 NMe₂ on its Hf atom and 1 F fewer] + HF", "eV": {"r²SCAN+rVV10": 0.78, "HSE06-D3(BJ)": 0.72, "rev-vdW-DF2": 0.77, "RPBE": 1.19, "ωB97M-V": 0.77}, "agreement": "The 4 methods with dispersion agree on the sign, and span 0.06 eV, or 8% of r²SCAN+rVV10's value. RPBE, without dispersion, has the same sign as r²SCAN+rVV10."}, {"quantity": "energy for the atom to leave with its ligands", "definition": "[the surface with 1 NMe₂ on its Hf atom and 1 F fewer] → [the surface without its Hf atom and 4 F] + HfF₃(NMe₂)", "eV": {"r²SCAN+rVV10": 3.32, "HSE06-D3(BJ)": 3.04, "rev-vdW-DF2": 2.51, "ωB97M-V": 3.38}}, {"quantity": "energy for the atom to leave as its plain halide", "definition": "[the starting surface] → [the surface without its Hf atom and 4 F] + HfF₄", "eV": {"r²SCAN+rVV10": 3.0, "HSE06-D3(BJ)": 2.72, "rev-vdW-DF2": 2.23, "ωB97M-V": 3.05}}, {"quantity": "energy of the whole removal from this site", "definition": "[the starting surface] + HNMe₂ → [the surface without its Hf atom and 4 F] + HfF₃(NMe₂) + HF", "eV": {"r²SCAN+rVV10": 4.1, "HSE06-D3(BJ)": 3.76, "rev-vdW-DF2": 3.28, "RPBE": 1.88, "ωB97M-V": 4.15}, "agreement": "The 4 methods with dispersion agree on the sign, and span 0.87 eV, or 21% of r²SCAN+rVV10's value. RPBE, without dispersion, has the same sign as r²SCAN+rVV10."}, {"quantity": "energy to take up the last ligand from another reagent", "definition": "[the starting surface] + Ga(NMe₂)₃ → [the surface with 1 NMe₂ on its Hf atom and 1 F fewer] + GaF(NMe₂)₂", "eV": {"r²SCAN+rVV10": 0.04, "HSE06-D3(BJ)": 0.04, "rev-vdW-DF2": 0.08, "RPBE": 0.28, "ωB97M-V": 0.08}, "agreement": "The 4 methods with dispersion agree on the sign, and span 0.04 eV. RPBE, without dispersion, has the same sign as r²SCAN+rVV10."}, {"quantity": "energy of the whole removal from this site by that reagent", "definition": "[the starting surface] + Ga(NMe₂)₃ → [the surface without its Hf atom and 4 F] + HfF₃(NMe₂) + GaF(NMe₂)₂", "eV": {"r²SCAN+rVV10": 3.36, "HSE06-D3(BJ)": 3.08, "rev-vdW-DF2": 2.59, "ωB97M-V": 3.45}}], "states": {"about": "All of these are r²SCAN+rVV10's, unless a key names another method. An atom's number is its place in the cell, and a bonded neighbour is any atom within about 1.3 times the sum of the covalent radii. A slab's gap and edges are those of the whole thin slab at its k-points, surface states and underside included, so they aren't the material's own. Where a molecule has no bound empty level, its LUMO is a state of its box. The dipole is the whole cell's, and is positive where its positive end is on top. Numbers differ from state to state. Positions are those of the reacting atom, its ligands and their bonded neighbours, or of the atoms around a vacancy, with the vacuum along +z.", "each": [{"state": "the starting surface", "formula": "Hf₂₁F₈₄", "bonded_neighbours_Å": {"Hf101": "F58 1.88, F29 1.88, F81 2.06, F43 2.08, F40 2.08, F64 2.14"}, "bonds_that_tie_it_to_the_surface_Å": {"Hf101": [2.06, 2.08, 2.08, 2.14]}, "bader_charges_e": {"Hf101": 2.89}, "gap_eV": {"r²SCAN+rVV10": 6.51, "HSE06-D3(BJ)": 8.09}, "band_edges_from_the_vacuum_eV": {"r²SCAN+rVV10": {"highest_filled": -10.42, "lowest_empty": -3.9}, "HSE06-D3(BJ)": {"highest_filled": -11.54, "lowest_empty": -3.45}}, "dipole_e_Å": 0.31, "positions_Å": "F29 11.54 6.23 16.30; F40 10.16 8.56 15.70; F43 10.86 7.35 13.63; F58 8.60 5.91 16.45; F64 8.46 6.97 13.86; F81 10.44 4.86 14.20; Hf101 9.96 6.53 15.32"}, {"state": "the surface with 1 NMe₂ on its Hf atom and 1 F fewer", "formula": "Hf₂₁C₂H₆NF₈₃", "other_starts_relaxed_by_dft_lie_higher_by_eV": [0.0, 0.08, 0.11], "bonded_neighbours_Å": {"Hf100": "F29 1.90, F80 2.09, F40 2.11, F43 2.13, F63 2.16, N105 1.98"}, "bonds_that_tie_it_to_the_surface_Å": {"Hf100": [2.09, 2.11, 2.13, 2.16]}, "ligands'_bonds_to_metal_atoms_Å": ["NMe₂: N105–Hf100 1.98"], "rise_from_its_starting_place_Å": 0.03, "bader_charges_e": {"Hf100": 2.75, "N105": -1.28, "sum over the ligands": -0.45}, "gap_eV": {"r²SCAN+rVV10": 3.0, "HSE06-D3(BJ)": 4.09}, "band_edges_from_the_vacuum_eV": {"r²SCAN+rVV10": {"highest_filled": -6.33, "lowest_empty": -3.32}, "HSE06-D3(BJ)": {"highest_filled": -6.96, "lowest_empty": -2.87}}, "positions_Å": "F29 11.75 6.21 16.07; F40 10.20 8.58 15.74; F43 10.83 7.44 13.61; F63 8.45 6.92 13.93; F80 10.43 4.83 14.18; Hf100 10.03 6.51 15.34; N105 8.83 5.91 16.81; C106 9.33 4.88 17.72; C107 7.50 6.36 17.19; H108 8.67 4.01 17.72; H109 9.40 5.27 18.74; H110 10.33 4.54 17.42; H111 7.51 6.74 18.22; H112 6.78 5.54 17.14; H113 7.16 7.16 16.53"}, {"state": "HNMe₂", "formula": "C₂H₇N", "bonded_neighbours_Å": {"H1": "N2 1.01"}, "bader_charges_e": {"H1": 0.34, "N2": -1.03}}, {"state": "HF", "formula": "HF", "bonded_neighbours_Å": {"H1": "F2 0.92"}, "bader_charges_e": {"H1": 0.72, "F2": -0.72}}, {"state": "the surface without its Hf atom and 4 F", "formula": "Hf₂₀F₈₀", "other_starts_relaxed_by_dft_lie_higher_by_eV": [0.06, 0.06, 0.12, 0.28], "bonded_neighbours_Å": {"F39": "Hf86 2.06, Hf93 2.19", "F60": "Hf91 1.89", "Hf86": "F40 1.87, F39 2.06, F75 2.07, F38 2.09, F29 2.10, F41 2.11, F4 2.19", "Hf85": "F17 2.03, F23 2.03, F69 2.04, F49 2.05, F10 2.07, F77 2.08, F63 2.14", "Hf91": "F60 1.89, F30 1.95, F72 2.06, F28 2.10, F66 2.12, F59 2.15, F26 2.18", "F54": "Hf88 1.89", "F77": "Hf85 2.08, Hf99 2.17", "Hf88": "F34 1.89, F54 1.89, F79 2.11, F19 2.13, F64 2.19, F72 2.19, F8 2.30"}, "gap_eV": {"r²SCAN+rVV10": 6.17, "HSE06-D3(BJ)": 7.77}, "dipole_e_Å": 0.2, "positions_Å": "F39 10.83 -3.71 14.05; F54 17.35 -6.09 15.37; F60 8.37 -4.95 13.74; F77 12.93 -8.37 13.70; Hf85 11.38 -7.84 12.42; Hf86 11.46 -1.85 14.67; Hf88 15.67 -5.58 14.66; Hf91 7.07 -4.49 12.45"}, {"state": "HfF₃(NMe₂)", "formula": "HfC₂H₆NF₃", "bonded_neighbours_Å": {"Hf1": "F4 1.90, F3 1.90, F2 1.90, N5 1.99"}, "bader_charges_e": {"Hf1": 2.66, "F2": -0.72, "F3": -0.72, "N5": -1.29}, "homo_lumo_gap_eV": {"r²SCAN+rVV10": 4.96, "HSE06-D3(BJ)": 5.78}, "positions_Å": "Hf1 7.86 9.25 9.48; F2 7.31 10.75 8.45; F3 6.28 8.40 10.15; F4 9.09 9.70 10.85; N5 8.76 7.96 8.26; C6 10.10 7.42 8.30; C7 7.98 7.47 7.14; H8 10.66 7.66 7.38; H9 10.09 6.33 8.41; H10 10.66 7.83 9.15; H11 8.43 7.74 6.18; H12 6.96 7.89 7.15; H13 7.88 6.38 7.17"}, {"state": "HfF₄", "formula": "HfF₄", "bonded_neighbours_Å": {"Hf1": "F5 1.89, F2 1.89, F4 1.89, F3 1.89"}, "bader_charges_e": {"Hf1": 2.78}}, {"state": "Ga(NMe₂)₃", "formula": "GaC₆H₁₈N₃", "bonded_neighbours_Å": {"Ga1": "N11 1.81, N20 1.81, N2 1.81"}, "bader_charges_e": {"Ga1": 1.65, "N20": -1.27}}, {"state": "GaF(NMe₂)₂", "formula": "GaC₄H₁₂N₂F", "bonded_neighbours_Å": {"Ga1": "F2 1.76, N3 1.79, N12 1.79"}, "bader_charges_e": {"Ga1": 1.75, "F2": -0.75, "N12": -1.28}}]}, "run_times": ["r²SCAN+rVV10 relaxation in our DFT code, with the learned potential PET-MAD choosing the steps, 15 runs (100 to 113 atoms): 50 to 216 s each on 16 vCPUs (AMD EPYC, Intel Xeon).", "r²SCAN+rVV10 single point in our DFT code, with a search for lower electronic states, 15 runs (100 to 113 atoms): 89 to 973 s each on 16 vCPUs (AMD EPYC, Intel Xeon).", "search for low forms with the learned potential PET-MAD and D3(BJ), 5 runs (100 to 113 atoms): 999 to 3,853 s each on 16 vCPUs (AMD EPYC, Intel Xeon).", "search for low forms with the learned potential PET-MAD and D3(BJ) (105 atoms): 1,984 s on 32 vCPUs (AMD EPYC).", "rev-vdW-DF2 single point in our DFT code, with a search for lower electronic states, 4 runs (100 to 113 atoms): 50 to 147 s each on 16 vCPUs (AMD EPYC, AMD EPYC 9755).", "RPBE single point in our DFT code, with a search for lower electronic states, 4 runs (100 to 113 atoms): 32 to 172 s each on 16 vCPUs (AMD EPYC, Intel Xeon).", "HSE06-D3(BJ) single point in our DFT code, with a search for lower electronic states (105 atoms): 20 s on one H200.", "ωB97M-V single point in our DFT code, with a search for lower electronic states (105 atoms): 47 s on one H200.", "HSE06-D3(BJ) single point in our DFT code, with a search for lower electronic states (113 atoms): 23 s on one H100.", "ωB97M-V single point in our DFT code, with a search for lower electronic states (113 atoms): 62 s on one H100.", "search for a molecule's low forms with the learned potential OrbMol-v2, 6 runs (2 to 28 atoms): 16 to 105 s each on 8 vCPUs (AMD EPYC, Intel Xeon).", "r²SCAN+rVV10 relaxation of a molecule in our DFT code, with the learned potential OrbMol-v2 choosing the steps, 6 runs (2 to 28 atoms): 12 to 84 s each on 16 vCPUs (AMD EPYC).", "r²SCAN+rVV10 single point of a molecule in our DFT code, with a search for lower electronic states, 4 runs (2 to 13 atoms): 32 to 144 s each on 8 vCPUs (AMD EPYC).", "rev-vdW-DF2 single point of a molecule in our DFT code, with a search for lower electronic states, 4 runs (2 to 13 atoms): 18 to 73 s each on 8 vCPUs (AMD EPYC).", "RPBE single point of a molecule in our DFT code, with a search for lower electronic states, 4 runs (2 to 13 atoms): 9 to 48 s each on 8 vCPUs (AMD EPYC).", "HSE06-D3(BJ) single point of a molecule in our DFT code, with a search for lower electronic states, 2 runs (2 to 10 atoms): 19 to 29 s each on 8 vCPUs (AMD EPYC).", "ωB97M-V single point of a molecule in our DFT code, with a search for lower electronic states, 2 runs (2 to 10 atoms): 66 to 83 s each on 8 vCPUs (AMD EPYC).", "HSE06-D3(BJ) single point in our DFT code, with a search for lower electronic states, 2 runs (100 atoms): 699 to 877 s each on 16 vCPUs (Intel Xeon).", "ωB97M-V single point in our DFT code, with a search for lower electronic states, 2 runs (100 atoms): 3,264 to 3,282 s each on 16 vCPUs (Intel Xeon).", "HSE06-D3(BJ) single point of a molecule in our DFT code, with a search for lower electronic states, 4 runs (5 to 28 atoms): 11 to 15 s each on one H200.", "ωB97M-V single point of a molecule in our DFT code, with a search for lower electronic states, 3 runs (13 to 28 atoms): 17 to 29 s each on one H200.", "ωB97M-V single point of a molecule in our DFT code, with a search for lower electronic states (5 atoms): 17 s on one H100.", "r²SCAN+rVV10 single point of a molecule in our DFT code, with a search for lower electronic states, 2 runs (20 to 28 atoms): 36 to 44 s each on 16 vCPUs (AMD EPYC).", "rev-vdW-DF2 single point of a molecule in our DFT code, with a search for lower electronic states, 2 runs (20 to 28 atoms): 24 s each on 16 vCPUs (AMD EPYC).", "RPBE single point of a molecule in our DFT code, with a search for lower electronic states, 2 runs (20 to 28 atoms): 15 to 16 s each on 16 vCPUs (AMD EPYC)."]}